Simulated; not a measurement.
{"formula": "CaGaTaO5", "space_group": "C2/c", "property": "spin–orbit splittings at the band edges", "method": {"name": "r²SCAN with spin–orbit coupling", "program": "dft", "known_error": "In our tests on 11 semiconductors with no atom heavier than tellurium, r²SCAN's split-off energies were typically 5% under the measured ones (in Carrier and Wei, arXiv:cond-mat/0403409), while its gaps are usually too narrow, and its spin splittings have had only one test against measurement (Sakano et al., arXiv:1205.3005)."}, "notes": ["The bands, and so the gap, were made self-consistent with spin–orbit coupling, with no atom moved.", "The crystal has an inversion, which with time reversal keeps every level twofold, so no band's spins are split.", "Coordinates of k are in the reciprocal axes of the conventional cell.", "The remaining notes are on the crystal's structure and ground state.", "In a wide-gap oxide of Ti, V, Nb, Ta, Mo or W, the gap in r²SCAN is typically 0 to 15% below the measured edge of absorption, by our tests."], "structure": {"cell": {"a": 6.757, "b": 9.067, "c": 7.418, "beta": 114.16}, "sites": [["Ca", "4e", 0, 0.3301, 0.25], ["Ga", "4e", 0, 0.6839, 0.25], ["Ta", "4a", 0, 0, 0], ["O", "4e", 0, 0.0715, 0.25], ["O", "8f", 0.1056, 0.2021, 0.6054], ["O", "8f", 0.1934, 0.4467, 0.9189]], "relaxed_in": "r²SCAN", "starting_structure": "a calculated one from the Alexandria database"}, "values": {"r²SCAN_gap_without_the_coupling_eV": 4.22, "r²SCAN_gap_with_the_coupling_eV": 4.18, "valence_top_at": "near k = (0.28, 0, −0.19)", "conduction_bottom_at": "Γ", "valence_spin_splitting_meV": 0, "valence_spin_splitting_coefficient_α_eV_Å": 0, "conduction_spin_splitting_meV": 0, "conduction_spin_splitting_coefficient_α_eV_Å": 0}, "ground_state": {"method": "r²SCAN", "program": "dft", "energy_above_hull_meV_per_atom": 6, "magnetic_order": "none"}, "notes_on_the_results": {"notes": ["Without the coupling, neither edge is a threefold level that lies clear of the other bands, so no split-off energy is given."]}, "run_times": {"this_property": ["r²SCAN+SOC single point with band energies (16 atoms, 45 k-points, with a search for the band edges over many further k-points): 22 s on 16 vCPUs (AMD EPYC)."]}}